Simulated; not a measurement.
{"series": "insertion in a surface bond, as the reaction changes (crystal: GaP; face: (001)-2×2; cover of the other sites: H; at a surface P atom)", "what_changes": "the reaction", "about": "These values are gathered from the members' own records, and the series may have further members that aren't given here. A pair of members is compared in the methods that have both. The methods disagree on it if two put it in opposite orders, each by more than any stated margin, and it's otherwise too close to tell if one is within that margin. Signs are counted likewise. A percentage is null where the mean size is within the margin. Agreement between methods doesn't show that they're right.", "quantities": [{"quantity": "the barrier from the lowest earlier minimum on the surface to the saddle, in eV", "methods_and_checks": ["Plane-wave PAW DFT on slabs in the DFT code, with no zero-point terms. A learned potential proposed the structures, r²SCAN+rVV10 converged them, and any other method is a single point on those. This sort of step hasn't been checked against measurements. Where 17 of our saddles' energies from the gas were set against experiments, mostly for small molecules on silicon and metals, r²SCAN+rVV10 was off by 0.38 eV on average (70% of their mean size), and too low in 16. On the same structures the error was 0.30 eV (55%) in rev-vdW-DF2, 0.28 eV (51%) in RPBE. RPBE has no dispersion term, so can put a state that dispersion binds, as it does a large adsorbed molecule, far too high. The methods' agreement is therefore also counted without it."], "members": [{"member": "GaCH₃(g) + H* → GaH(CH₃)*", "note": "Its own record lists a doubt.", "r²SCAN+rVV10": 0.53, "HSE06-D3(BJ)": 0.65, "rev-vdW-DF2": 0.54, "RPBE": 0.46, "ωB97M-V": 0.82}, {"member": "InCH₃(g) + H* → InH(CH₃)*", "note": "Its own record lists a doubt.", "r²SCAN+rVV10": 0.53, "HSE06-D3(BJ)": 0.67, "rev-vdW-DF2": 0.54, "RPBE": 0.3, "ωB97M-V": 0.94}], "agreement": {"margin": 0.03, "all methods but RPBE": {"on_each_member's_sign": {"agree": 2, "disagree": 0}, "on_each_pair's_order": {"agree": 0, "disagree": 0, "too_close_to_tell": 1}}, "all methods": {"on_each_member's_sign": {"agree": 2, "disagree": 0}, "on_each_pair's_order": {"agree": 0, "disagree": 1}}, "HSE06-D3(BJ) against r²SCAN+rVV10": {"on_each_member's_sign": {"agree": 2, "disagree": 0}, "on_each_pair's_order": {"agree": 0, "disagree": 0, "too_close_to_tell": 1}, "mean_difference": 0.13, "mean_absolute_difference_as_percent_of_the_mean_size": 24.5, "mean_absolute_difference_in_changes_between_members_as_percent_of_their_mean_size": null}, "rev-vdW-DF2 against r²SCAN+rVV10": {"on_each_member's_sign": {"agree": 2, "disagree": 0}, "on_each_pair's_order": {"agree": 0, "disagree": 0, "too_close_to_tell": 1}, "mean_difference": 0.01, "mean_absolute_difference_as_percent_of_the_mean_size": 1.9, "mean_absolute_difference_in_changes_between_members_as_percent_of_their_mean_size": null}, "ωB97M-V against r²SCAN+rVV10": {"on_each_member's_sign": {"agree": 2, "disagree": 0}, "on_each_pair's_order": {"agree": 0, "disagree": 0, "too_close_to_tell": 1}, "mean_difference": 0.35, "mean_absolute_difference_as_percent_of_the_mean_size": 66.0, "mean_absolute_difference_in_changes_between_members_as_percent_of_their_mean_size": null}, "RPBE against r²SCAN+rVV10": {"on_each_member's_sign": {"agree": 2, "disagree": 0}, "on_each_pair's_order": {"agree": 0, "disagree": 0, "too_close_to_tell": 1}, "mean_difference": -0.15, "mean_absolute_difference_as_percent_of_the_mean_size": 28.3, "mean_absolute_difference_in_changes_between_members_as_percent_of_their_mean_size": null}}}, {"quantity": "the largest rise on the whole way from the reactants to the products, any desorption included, in eV", "methods_and_checks": ["Plane-wave PAW DFT on slabs in the DFT code, with no zero-point terms. A learned potential proposed the structures, r²SCAN+rVV10 converged them, and any other method is a single point on those. This sort of step hasn't been checked against measurements. Where 17 of our saddles' energies from the gas were set against experiments, mostly for small molecules on silicon and metals, r²SCAN+rVV10 was off by 0.38 eV on average (70% of their mean size), and too low in 16. On the same structures the error was 0.30 eV (55%) in rev-vdW-DF2, 0.28 eV (51%) in RPBE. RPBE has no dispersion term, so can put a state that dispersion binds, as it does a large adsorbed molecule, far too high. The methods' agreement is therefore also counted without it."], "members": [{"member": "GaCH₃(g) + H* → GaH(CH₃)*", "note": "Its own record lists a doubt.", "r²SCAN+rVV10": 0.53, "HSE06-D3(BJ)": 0.65, "rev-vdW-DF2": 0.54, "RPBE": 0.46, "ωB97M-V": 0.82}, {"member": "InCH₃(g) + H* → InH(CH₃)*", "note": "Its own record lists a doubt.", "r²SCAN+rVV10": 0.53, "HSE06-D3(BJ)": 0.67, "rev-vdW-DF2": 0.54, "RPBE": 0.45, "ωB97M-V": 0.94}], "agreement": {"margin": 0.03, "all methods but RPBE": {"on_each_member's_sign": {"agree": 2, "disagree": 0}, "on_each_pair's_order": {"agree": 0, "disagree": 0, "too_close_to_tell": 1}}, "all methods": {"on_each_member's_sign": {"agree": 2, "disagree": 0}, "on_each_pair's_order": {"agree": 0, "disagree": 0, "too_close_to_tell": 1}}, "HSE06-D3(BJ) against r²SCAN+rVV10": {"on_each_member's_sign": {"agree": 2, "disagree": 0}, "on_each_pair's_order": {"agree": 0, "disagree": 0, "too_close_to_tell": 1}, "mean_difference": 0.13, "mean_absolute_difference_as_percent_of_the_mean_size": 24.5, "mean_absolute_difference_in_changes_between_members_as_percent_of_their_mean_size": null}, "rev-vdW-DF2 against r²SCAN+rVV10": {"on_each_member's_sign": {"agree": 2, "disagree": 0}, "on_each_pair's_order": {"agree": 0, "disagree": 0, "too_close_to_tell": 1}, "mean_difference": 0.01, "mean_absolute_difference_as_percent_of_the_mean_size": 1.9, "mean_absolute_difference_in_changes_between_members_as_percent_of_their_mean_size": null}, "ωB97M-V against r²SCAN+rVV10": {"on_each_member's_sign": {"agree": 2, "disagree": 0}, "on_each_pair's_order": {"agree": 0, "disagree": 0, "too_close_to_tell": 1}, "mean_difference": 0.35, "mean_absolute_difference_as_percent_of_the_mean_size": 66.0, "mean_absolute_difference_in_changes_between_members_as_percent_of_their_mean_size": null}, "RPBE against r²SCAN+rVV10": {"on_each_member's_sign": {"agree": 2, "disagree": 0}, "on_each_pair's_order": {"agree": 0, "disagree": 0, "too_close_to_tell": 1}, "mean_difference": -0.075, "mean_absolute_difference_as_percent_of_the_mean_size": 14.2, "mean_absolute_difference_in_changes_between_members_as_percent_of_their_mean_size": null}}}, {"quantity": "the saddle's energy from the gas, in eV", "methods_and_checks": ["Plane-wave PAW DFT on slabs in the DFT code, with no zero-point terms. A learned potential proposed the structures, r²SCAN+rVV10 converged them, and any other method is a single point on those. This sort of step hasn't been checked against measurements. Where 17 of our saddles' energies from the gas were set against experiments, mostly for small molecules on silicon and metals, r²SCAN+rVV10 was off by 0.38 eV on average (70% of their mean size), and too low in 16. On the same structures the error was 0.30 eV (55%) in rev-vdW-DF2, 0.28 eV (51%) in RPBE. RPBE has no dispersion term, so can put a state that dispersion binds, as it does a large adsorbed molecule, far too high. The methods' agreement is therefore also counted without it."], "members": [{"member": "GaCH₃(g) + H* → GaH(CH₃)*", "note": "Its own record lists a doubt.", "r²SCAN+rVV10": -0.36, "HSE06-D3(BJ)": -0.28, "rev-vdW-DF2": -0.2, "RPBE": 0.37, "ωB97M-V": 0.33}, {"member": "InCH₃(g) + H* → InH(CH₃)*", "note": "Its own record lists a doubt.", "r²SCAN+rVV10": -0.17, "HSE06-D3(BJ)": -0.15, "rev-vdW-DF2": -0.03, "RPBE": 0.45, "ωB97M-V": 0.31}], "agreement": {"margin": 0.03, "all methods but RPBE": {"on_each_member's_sign": {"agree": 0, "disagree": 2}, "on_each_pair's_order": {"agree": 0, "disagree": 0, "too_close_to_tell": 1}}, "all methods": {"on_each_member's_sign": {"agree": 0, "disagree": 2}, "on_each_pair's_order": {"agree": 0, "disagree": 0, "too_close_to_tell": 1}}, "HSE06-D3(BJ) against r²SCAN+rVV10": {"on_each_member's_sign": {"agree": 2, "disagree": 0}, "on_each_pair's_order": {"agree": 1, "disagree": 0}, "mean_difference": 0.05, "mean_absolute_difference_as_percent_of_the_mean_size": 18.9, "mean_absolute_difference_in_changes_between_members_as_percent_of_their_mean_size": 31.6}, "rev-vdW-DF2 against r²SCAN+rVV10": {"on_each_member's_sign": {"agree": 1, "disagree": 0, "too_close_to_tell": 1}, "on_each_pair's_order": {"agree": 1, "disagree": 0}, "mean_difference": 0.15, "mean_absolute_difference_as_percent_of_the_mean_size": 56.6, "mean_absolute_difference_in_changes_between_members_as_percent_of_their_mean_size": 10.5}, "ωB97M-V against r²SCAN+rVV10": {"on_each_member's_sign": {"agree": 0, "disagree": 2}, "on_each_pair's_order": {"agree": 0, "disagree": 0, "too_close_to_tell": 1}, "mean_difference": 0.585, "mean_absolute_difference_as_percent_of_the_mean_size": 220.8, "mean_absolute_difference_in_changes_between_members_as_percent_of_their_mean_size": 110.5}, "RPBE against r²SCAN+rVV10": {"on_each_member's_sign": {"agree": 0, "disagree": 2}, "on_each_pair's_order": {"agree": 1, "disagree": 0}, "mean_difference": 0.675, "mean_absolute_difference_as_percent_of_the_mean_size": 254.7, "mean_absolute_difference_in_changes_between_members_as_percent_of_their_mean_size": 57.9}}}, {"quantity": "the reaction energy, in eV", "methods_and_checks": ["Plane-wave PAW DFT on slabs in the DFT code, with no zero-point terms. A learned potential proposed the structures, r²SCAN+rVV10 converged them, and any other method is a single point on those. This sort of step hasn't been checked against measurements. Where 17 of our saddles' energies from the gas were set against experiments, mostly for small molecules on silicon and metals, r²SCAN+rVV10 was off by 0.38 eV on average (70% of their mean size), and too low in 16. On the same structures the error was 0.30 eV (55%) in rev-vdW-DF2, 0.28 eV (51%) in RPBE. RPBE has no dispersion term, so can put a state that dispersion binds, as it does a large adsorbed molecule, far too high. The methods' agreement is therefore also counted without it."], "members": [{"member": "GaCH₃(g) + H* → GaH(CH₃)*", "note": "Its own record lists a doubt.", "r²SCAN+rVV10": -1.81, "HSE06-D3(BJ)": -1.8, "rev-vdW-DF2": -1.44, "RPBE": -0.88, "ωB97M-V": -1.48}, {"member": "InCH₃(g) + H* → InH(CH₃)*", "note": "Its own record lists a doubt.", "r²SCAN+rVV10": -1.32, "HSE06-D3(BJ)": -1.36, "rev-vdW-DF2": -1.01, "RPBE": -0.49, "ωB97M-V": -1.16}], "agreement": {"margin": 0.03, "all methods but RPBE": {"on_each_member's_sign": {"agree": 2, "disagree": 0}, "on_each_pair's_order": {"agree": 1, "disagree": 0}}, "all methods": {"on_each_member's_sign": {"agree": 2, "disagree": 0}, "on_each_pair's_order": {"agree": 1, "disagree": 0}}, "HSE06-D3(BJ) against r²SCAN+rVV10": {"on_each_member's_sign": {"agree": 2, "disagree": 0}, "on_each_pair's_order": {"agree": 1, "disagree": 0}, "mean_difference": -0.015, "mean_absolute_difference_as_percent_of_the_mean_size": 1.6, "mean_absolute_difference_in_changes_between_members_as_percent_of_their_mean_size": 10.2}, "rev-vdW-DF2 against r²SCAN+rVV10": {"on_each_member's_sign": {"agree": 2, "disagree": 0}, "on_each_pair's_order": {"agree": 1, "disagree": 0}, "mean_difference": 0.34, "mean_absolute_difference_as_percent_of_the_mean_size": 21.7, "mean_absolute_difference_in_changes_between_members_as_percent_of_their_mean_size": 12.2}, "ωB97M-V against r²SCAN+rVV10": {"on_each_member's_sign": {"agree": 2, "disagree": 0}, "on_each_pair's_order": {"agree": 1, "disagree": 0}, "mean_difference": 0.245, "mean_absolute_difference_as_percent_of_the_mean_size": 15.7, "mean_absolute_difference_in_changes_between_members_as_percent_of_their_mean_size": 34.7}, "RPBE against r²SCAN+rVV10": {"on_each_member's_sign": {"agree": 2, "disagree": 0}, "on_each_pair's_order": {"agree": 1, "disagree": 0}, "mean_difference": 0.88, "mean_absolute_difference_as_percent_of_the_mean_size": 56.2, "mean_absolute_difference_in_changes_between_members_as_percent_of_their_mean_size": 20.4}}}]}